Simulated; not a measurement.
{"formula": "AgHg2AlS4", "space_group": "I-42m", "property": "point defect", "of": {"defect": "Hg vacancy"}, "method": {"name": "HSE06 supercell at one k-point, with the atoms held where r²SCAN left them after a search in PBEsol, and corrected for its size", "program": "VASP 6.6.1, with our DFT code for the band gap and the permittivities, and pydefect 0.10.1 for the correction", "known_error": "This sort of defect wasn't checked systematically, but donors' levels deeper than 0.1 eV were 0.3 eV from measured ones on average, and anion vacancies' 0.5 eV; it binds localised holes less deeply than our study in r²SCAN, by up to 2 eV in the widest gaps."}, "notes": ["Charges from +4 to −2 were calculated, in a supercell of 48 atoms whose images lie 10.8 Å apart. There, at one mean-value k-point, away from Γ, VASP relaxed 33 defect structures with PBEsol, and then, with r²SCAN, the best at each charge that the defect held. A relaxation stops, often at its first step in the second functional, once it is predicted to gain under 4 meV more in the first or 8 meV in the second, and that gain is counted. One that runs out of steps may have up to 50 meV left. The size correction (after Kumagai and Oba) uses a static permittivity of 12.3 to 17.8 by axis.", "Only the nearest neighbours are listed, so longer bonds may be left out.", "The remaining notes are on the crystal's structure and ground state.", "r²SCAN puts Cu's and Ag's filled d levels too high, so such a compound's gap is typically 0.6 to 1.1 eV too narrow, and can close."], "caution": "Some of these results are doubtful; see the notes after them.", "values": {"host_band_gap_eV": 1.57, "stable_charges": [4, 2, 0, -2], "further_charges_may_be_stable": true, "transition_levels": [{"charges": "+4/+2", "above_valence_band_eV": null, "below_conduction_band_eV": null}, {"charges": "+2/0", "above_valence_band_eV": 0.6, "below_conduction_band_eV": 0.96}, {"charges": "0/-2", "above_valence_band_eV": 0.71, "below_conduction_band_eV": 0.85}]}, "structure": {"cell": {"a": 5.837, "c": 11.056}, "sites": [["Ag", "2a", 0, 0, 0], ["Hg", "4d", 0, 0.5, 0.25], ["Al", "2b", 0, 0, 0.5], ["S", "8i", 0.2283, 0.2283, 0.3865]], "relaxed_in": "r²SCAN", "starting_structure": "a calculated one, made by putting other elements into a structure from the Materials Project or the Crystallography Open Database and relaxing it with the learned potential PET-OMat"}, "ground_state": {"method": "r²SCAN", "program": "our DFT code", "energy_above_hull_meV_per_atom": 22, "magnetic_order": "none"}, "notes_on_the_results": {"notes": ["VASP then ran HSE06 on six of the defect's structures and on the perfect cell, with the atoms held. Those are the states that were stable in r²SCAN or might become so, and the hybrid hasn't tested any other charge. The valence-band top is the perfect cell's highest level, moved by r²SCAN's step from its k-point to the true top, and the gap of 1.6 eV is HSE06's by our DFT code. These values leave out spin–orbit coupling, which narrows the ground state's gap by 0.03 eV.", "A hybrid can put a charge's structures and spins in another order than r²SCAN does, and tends to favour bonds between anions. So any other one that r²SCAN had relaxed was to be repeated too, if by r²SCAN's differences of energy it would come within 0.2 eV of being stable in HSE06, within 0.5 eV at a charge that HSE06 hadn't yet run, or within 0.8 eV where it has more such bonds than r²SCAN's choice. Two such states at a charge of +3 and +1 were left out, since r²SCAN holds their carriers only loosely. One of them may be stable all the same. No other came so near.", "As the Fermi level rises through the gap, the defect's charge goes from +4 to +2, then 0, then −2. (+2/0) lies 0.60 eV above the valence-band top and 0.96 eV below the conduction-band bottom. It takes more than one electron at once, and there the charge +1 lies at most 0.60 eV higher (which is what a free hole adds to the charge of 0), so the size of any negative U isn't known. (0/−2) lies 0.71 eV above the valence-band top and 0.85 eV below the conduction-band bottom. It takes more than one electron at once (negative U), and there the charge −1 lies 0.18 eV higher.", "At a charge of −2, its 4 nearest S (at first 2.56 Å away) move about 0.2 Å inwards. At a charge of 0, one S atom nearby moves 1.0 Å towards the site, and then has 1 S at 2.13 Å and 1 Al at 2.34 Å, while one other S atom moves 1.0 Å towards the site. At a charge of +2, one S atom nearby moves 2.2 Å, into the empty site, and then has 2 S at 2.06 to 2.16 Å. At a charge of +4, one S atom nearby moves 2.6 Å, into the empty site, and then has 2 S at 2.02 to 2.09 Å, while one other S atom moves 1.8 Å towards the site, and 4 atoms have between them formed 3 S–S bonds of 2.02 to 2.10 Å.", "At a charge of 0 or above, the vacancy's holes can bond the anions around it in many ways. So further starting structures brought those anions together, or moved one towards the empty site. The most promising new structures, if any, were also relaxed in r²SCAN, and count where it finds them clearly lower. A still lower one isn't ruled out. That near the valence-band top, and at so high a charge, (+4/+2) may not lie in the gap at all, given the error of the correction for the cell's size.", "The study in r²SCAN has these doubts, which the hybrid hasn't tested. With the Fermi level at the valence-band top, Al on Hg's site and a distant vacancy of Al together may cost less, so there this vacancy may turn into such a pair. With the Fermi level at the conduction-band bottom, Ag on Hg's site and a distant vacancy of Ag together cost 0.5 eV less, so there this vacancy may turn into such a pair.", "Separate calculations, on this crystal or similar ones, suggest that, at a charge of +4, +2 or −2, the vacancy may have a lower structure than this search found. So the values that this is estimated to change most aren't given, and others may be off by some tenths of an eV. The other values and notes are for the structures that were found, which may persist behind a barrier that wasn't calculated."]}, "run_times": {"this_property": ["Our DFT code, HSE06 single point with band energies (8 atoms, 75 k-points, bands at 2 k-points): 39 s on 16 vCPUs (AMD EPYC).", "Our DFT code, r²SCAN single point with band energies (8 atoms, 5×5×5 k-mesh, bands at 4 k-points): 10 s on 4 vCPUs (AMD EPYC).", "Our DFT code, r²SCAN DFPT Γ-point phonons, permittivity and Born charges with their ground state (8 atoms, 147 k-points, 8×8×8 k-mesh for the density and further k-points of its own for the field's response): 38 s on 16 vCPUs (AMD EPYC).", "Our DFT code, r²SCAN DFPT Γ-point phonons with their ground state (8 atoms, 432 k-points): 45 s on 16 vCPUs (AMD EPYC).", "pydefect, finite-size charge corrections, 42 runs: 2 to 5 s each on 4 vCPUs, summing to 1.8 min.", "Its runs, timed or not, include those on the perfect crystal, and the semilocal search for the defect's structures."]}}